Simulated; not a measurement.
{"formula": "CdBe2Se3", "space_group": "Fdd2", "property": "point defect", "of": {"defect": "Fe on Cd's site"}, "method": {"name": "HSE06 supercell at one k-point, with the atoms held where r²SCAN left them after a search in PBEsol, and corrected for its size", "program": "VASP 6.6.1, with our DFT code for the band gap and the permittivities, and pydefect 0.10.1 for the correction", "known_error": "Twelve levels of V to Ni in five semiconductors, none an oxide or halide, lay 0.2 eV too near the valence band on average and up to 0.75."}, "notes": ["Charges from +2 to −2 were calculated, in a supercell of 72 atoms whose images lie 10.8 Å apart. There, at one mean-value k-point, away from Γ, VASP relaxed 25 defect structures with PBEsol, and then, with r²SCAN, the best at each charge that the defect held. A relaxation stops, often at its first step in the second functional, once it is predicted to gain under 4 meV more in the first or 8 meV in the second, and that gain is counted. One that runs out of steps may have up to 50 meV left. The size correction (after Kumagai and Oba) uses a static permittivity of 8.8 to 9.3 by axis.", "VASP then ran HSE06 on four of the defect's structures and on the perfect cell, with the atoms held. Those are the states that were stable in r²SCAN or might become so, with any other spin that lay lowest in PBEsol but that neither of the two could hold, and the hybrid hasn't tested any other charge. The valence-band top is the perfect cell's highest level, moved by r²SCAN's step from its k-point to the true top, and the gap of 3.3 eV is HSE06's by our DFT code.", "Where Fe has a partly filled d or f shell, its levels are less sure, since its structures and spins come from semilocal functionals, and a hybrid too can misplace such a shell.", "An electron that might trap itself beside it wasn't sought. Only the nearest neighbours are listed, so longer bonds may be left out.", "The remaining notes are on the crystal's structure and ground state.", "The gap in r²SCAN is typically 20 to 30% too narrow, by our tests."], "caution": "Some of these results are doubtful; see the notes after them.", "structure": {"cell": {"a": 7.817, "b": 23.376, "c": 10.769}, "sites": [["Cd", "16b", 0.0056, 0.172, 0], ["Be", "8a", 0, 0, 0.0007], ["Be", "8a", 0, 0, 0.4989], ["Be", "16b", 0.0016, 0.1649, 0.4972], ["Se", "16b", 0.0033, 0.2635, 0.1389], ["Se", "16b", 0.0268, 0.4243, 0.6218], ["Se", "16b", 0.0283, 0.082, 0.6102]], "relaxed_in": "r²SCAN", "starting_structure": "a calculated one from the Alexandria database"}, "values": {"host_band_gap_eV": 3.34, "stable_charges": [1, 0, -1], "transition_levels": [{"charges": "+1/0", "above_valence_band_eV": 0.2, "below_conduction_band_eV": 3.14}, {"charges": "0/-1", "above_valence_band_eV": 2.76, "below_conduction_band_eV": 0.58}]}, "ground_state": {"method": "r²SCAN", "program": "our DFT code", "energy_above_hull_meV_per_atom": 52, "magnetic_order": "none"}, "notes_on_the_results": {"notes": ["As the Fermi level rises through the gap, the defect's charge goes from +1 to 0, then −1. (+1/0) lies 0.20 eV above the valence-band top and 3.14 eV below the conduction-band bottom. (0/−1) lies 2.76 eV above the valence-band top and 0.58 eV below the conduction-band bottom.", "Counting from the valence-band top, the study from r²SCAN's energies, in the same gap, has (+1/0) at 0.71 eV; (0/−1) at 2.52 eV.", "At a charge of 0, with four unpaired electrons and 96% of the atoms' spin on one Fe, it has 4 Se at 2.46 to 2.49 Å, where Cd had 4 Se at 2.61 Å. At a charge of −1, with three unpaired electrons and 99% of the atoms' spin on one Fe, it has 4 Se at 2.44 to 2.49 Å, where Cd had 4 Se at 2.61 Å. At a charge of +1, with five unpaired electrons and 86% of the atoms' spin on one Fe, it has 4 Se at 2.42 to 2.45 Å, where Cd had 4 Se at 2.61 Å.", "In HSE06 some of the charge is in a band at a charge of +2, so that state is left out.", "HSE06 often makes so wide a gap too narrow, by a few tenths of an eV or, in the widest, by over 2 eV, so levels may lie further from one edge or both than is given, and one just inside the true gap may be missed."]}, "run_times": {"this_property": ["Our DFT code, r²SCAN single point (24 atoms, 25 k-points): 26 s on 4 vCPUs (AMD EPYC).", "Our DFT code, HSE06 single point with band energies (24 atoms, 25 k-points, bands at 2 k-points): 4.1 min on 16 vCPUs (AMD EPYC).", "Our DFT code, r²SCAN single point with band energies (24 atoms, 48 k-points, bands at 4 k-points): 36 s on 4 vCPUs (AMD EPYC).", "Our DFT code, r²SCAN DFPT Γ-point phonons, permittivity and Born charges with their ground state (24 atoms, 32 k-points, further k-points of its own for the field's response): 3.4 min on 16 vCPUs (AMD EPYC).", "pydefect, finite-size charge corrections, 29 runs: 2 to 4 s each on 4 vCPUs, summing to 69 s.", "Its runs, timed or not, include those on the perfect crystal, and the semilocal search for the defect's structures."]}}